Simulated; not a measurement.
{"material": "amorphous SiO₂/largely crystalline HfO₂ with an oxide layer of C, at 3.6×10¹⁴ cations/cm²", "family": "thinner and thicker dipole layers between amorphous silica and largely crystalline hafnia", "design": {"dopant": "C", "codopant": null, "share": 50, "cations": 4}, "added_cations_1e14_per_cm2": {"C": 3.63}, "method": "Learned potentials made this structure. NEP89 quenched the two films, and PET-MAD relaxed them, and then, with every mass set to 25 u, melted the middle of the stack at 5000 K, held it at 3200 K for 4.5 ps, cooled it to 1400 K in 9 ps and then to 100 K, and relaxed it. r²SCAN at 500 eV (PAW, Γ point, dipole correction) then relaxed it for up to 12 steps, towards 0.12 eV/Å. Atoms tagged 0 stayed where the potentials put them, and those tagged 2 moved as one body. The undoped stacks' and crystalline oxides' values were calculated beforehand in the DFT code, with the same PAW files. A threshold shift is the vacuum step of a blank, which is the same stack with a layer of HfO₂, less this stack's. In trials with C alone, at eight cations a cell, no chain of bonds joined the silica to the hafnia in 12 of 16 cells. The shift of such a cell is that of two separate faces with the oxide between them, and not of a bonded gate stack. About half of the carbon was free CO₂. The blank's layer has as many cations as this one. What HSE06 adds to the blank is taken from a blank with eight. No cell was tested for whether bonds still join the silica to the hafnia.", "check_against_measurements": "At this dose the method failed its check. With La, Al and Y, mean shifts from the blank were 0.165 V off, where predicting no shift gives 0.166, though the three came out in the measured order. From the stack with no layer, which wasn't the check's zero, they were 0.05 V off. The measured values were interpolated or scaled from other doses, and the other elements and quantities are unchecked at this one. No measured shift was compared for C.", "limits": "There is no silicon channel, gate metal or fixed charge, and the layer was put at the interface by hand. The potentials have no explicit long-range electrostatics. PET-MAD's energies favour large dipoles more than r²SCAN's do, so it probably exaggerates differences between layers. The slab's free faces can set its gap. The melt's height is fixed by an assumed volume for each oxide, which the added thickness mostly repeats.", "note": "This is one small glass. Its step scatters from glass to glass by 0.6 to 1.2 V, depending on the layer, so only the mean of many is a prediction. A state's shares are as the DFT code divides it among the atoms, and another division would give other shares.", "zero_of_the_shifts": "The blank only adds HfO₂ to HfO₂, which should shift nothing, yet its vacuum step lies 0.21 ± 0.05 V from that of the stack with no layer, for an unknown cause. So the zero of these shifts is unsure by about that much, and those from the blank were mostly more negative than the measured ones.", "r2SCAN": {"vacuum_step_hafnia_less_silica_eV": -0.787, "slab_gap_eV": 4.437, "highest_filled_state_shares": {"Si": 0.0, "O": 0.95, "Hf": 0.04, "C": 0.0}, "lowest_empty_state_shares": {"Si": 0.02, "O": 0.45, "Hf": 0.51, "C": 0.02}, "threshold_shift_V": -0.551, "largest_force_left_eV_per_angstrom": 0.237, "dopants": {"C": {"effective_coordination_number": 2.0, "oxygen_bond_angstrom": 1.162, "share_of_its_oxygens_on_Si": 0.0, "share_of_its_oxygens_on_Hf": 0.25}}, "Si_O_Si_bridges": 47, "oxygens_on_one_Si": 2, "O_O_bonds": 0}, "structure_from_the_learned_potentials": {"cell_angstrom": [10.5, 10.5, 29.0], "elements": "Si O O O O Si Si O O O Si O Si O O Si Si O Si Si O O O O O O O Si O O Si O O O O O O O Si O Si Si O O Si O Si O O O O Si O O O O Si O O O Si O O Si O O Si O O Si Si Si O O O O Hf O O Hf Hf O O O O O Hf O O O O O Hf O O O Hf O O O O O O Hf O O Hf Hf Hf O O O O O Hf O O Hf Hf Hf O O Hf O O Hf O O O O Hf Hf O O Hf O Hf O Hf Hf O Hf Hf O O C O C O O C O O O C O", "tags": "111110100100100011010101010011010011110010011010100100100001111001011011112111211211121112121122212211112122121221111112222221212122112222122222111111111111", "positions_angstrom": [[8.964, 5.268, 15.047], [6.469, 7.496, 14.196], [2.625, 8.548, 11.616], [8.977, 0.262, 17.89], [4.526, 1.205, 12.127], [1.683, 9.349, 6.177], [9.19, 6.807, 9.859], [3.358, 4.165, 8.773], [4.925, 0.256, 5.935], [8.651, 8.272, 10.232], [9.61, 0.079, 6.361], [5.833, 0.377, 8.401], [3.109, 1.765, 11.65], [0.012, 7.313, 9.053], [5.95, 8.423, 5.605], [5.747, 9.278, 8.671], [8.206, 1.813, 10.33], [2.804, 3.284, 12.148], [7.364, 8.308, 6.449], [5.679, 0.273, 11.447], [2.105, 6.207, 8.02], [0.472, 4.316, 12.544], [8.967, 1.576, 6.183], [8.846, 3.099, 11.203], [4.511, 8.769, 7.726], [5.559, 9.502, 10.315], [7.072, 8.589, 8.033], [4.584, 9.181, 6.132], [7.94, 8.738, 12.471], [3.586, 4.002, 15.808], [1.116, 0.447, 8.482], [7.403, 5.384, 15.793], [8.209, 4.13, 6.873], [3.106, 8.949, 5.454], [8.964, 6.946, 14.984], [2.795, 5.962, 12.461], [6.71, 1.424, 10.895], [5.86, 9.892, 12.814], [8.014, 2.541, 7.105], [8.266, 6.064, 8.774], [7.38, 7.077, 15.482], [0.682, 6.831, 7.649], [0.907, 7.991, 6.57], [0.046, 9.244, 11.965], [6.359, 8.348, 12.843], [1.533, 2.036, 8.467], [9.008, 9.347, 11.38], [8.243, 2.182, 8.677], [1.572, 4.968, 10.389], [2.145, 10.183, 7.489], [6.48, 2.259, 6.698], [1.508, 9.738, 11.409], [10.131, 0.107, 7.919], [10.202, 5.732, 6.993], [8.697, 4.655, 13.516], [7.892, 6.78, 6.28], [8.597, 5.654, 7.224], [3.987, 2.076, 7.507], [8.492, 9.428, 6.042], [9.304, 5.782, 11.126], [1.928, 4.653, 11.947], [3.652, 6.557, 10.107], [8.943, 0.385, 10.763], [5.31, 1.259, 7.139], [0.48, 10.253, 5.483], [3.413, 1.825, 10.068], [3.064, 2.584, 8.705], [1.303, 10.17, 9.875], [5.1, 7.493, 12.118], [2.675, 5.5, 9.34], [3.568, 7.191, 11.618], [9.41, 4.429, 12.057], [1.924, 0.353, 17.915], [3.697, 2.726, 19.633], [1.942, 9.338, 21.732], [0.283, 8.04, 19.748], [7.392, 9.445, 18.067], [5.393, 5.5, 17.908], [8.94, 9.338, 21.731], [3.536, 9.642, 18.233], [1.957, 6.85, 19.344], [3.692, 9.012, 23.545], [9.122, 8.29, 17.95], [1.978, 5.536, 17.864], [0.193, 0.273, 19.877], [1.937, 1.365, 21.531], [0.11, 4.289, 17.954], [0.229, 5.512, 19.789], [3.673, 5.459, 19.88], [5.441, 4.086, 21.731], [7.144, 2.77, 19.65], [8.942, 4.09, 21.734], [5.484, 6.711, 19.476], [7.079, 7.986, 19.438], [3.69, 1.319, 23.485], [0.19, 6.571, 23.496], [3.692, 10.451, 22.014], [8.874, 5.533, 18.043], [7.191, 6.57, 23.49], [1.942, 4.09, 21.729], [1.926, 8.35, 17.844], [7.198, 0.23, 19.819], [3.652, 0.214, 19.877], [5.482, 1.57, 19.361], [0.193, 3.76, 23.544], [6.612, 0.776, 15.418], [5.44, 7.865, 23.121], [0.19, 10.453, 22.015], [7.171, 4.228, 18.156], [7.189, 3.76, 23.546], [0.121, 2.816, 19.532], [0.19, 9.013, 23.544], [8.938, 1.366, 21.534], [1.927, 3.087, 17.816], [3.672, 4.185, 18.202], [4.318, 0.438, 15.379], [5.427, 10.4, 17.936], [8.903, 1.68, 19.357], [9.015, 6.895, 19.439], [8.94, 7.866, 23.122], [8.942, 6.617, 21.537], [3.692, 6.57, 23.493], [5.44, 2.614, 23.12], [5.438, 1.365, 21.534], [0.19, 1.32, 23.487], [1.858, 1.752, 19.396], [7.189, 9.011, 23.545], [3.915, 7.988, 19.306], [5.438, 6.613, 21.537], [5.436, 2.957, 17.812], [8.941, 2.614, 23.12], [1.94, 7.867, 23.125], [10.145, 4.604, 15.893], [7.154, 5.428, 19.891], [0.191, 5.205, 22.022], [5.442, 9.336, 21.729], [3.692, 5.203, 22.02], [7.191, 1.318, 23.492], [0.226, 9.491, 18.292], [7.191, 5.202, 22.019], [1.939, 6.617, 21.54], [1.941, 2.614, 23.117], [7.192, 10.452, 22.018], [3.69, 3.76, 23.545], [6.027, 4.595, 11.035], [0.959, 8.873, 15.19], [2.042, 2.569, 14.843], [5.809, 4.458, 12.168], [0.203, 9.47, 15.85], [1.729, 8.313, 14.548], [2.799, 3.277, 15.33], [1.994, 0.654, 12.095], [5.587, 4.325, 13.295], [8.821, 3.05, 17.789], [5.468, 0.607, 15.388], [6.873, 8.103, 16.607]]}, "structure_after_r2SCAN": {"cell_angstrom": [10.5, 10.5, 29.0], "elements": "Si O O O O Si Si O O O Si O Si O O Si Si O Si Si O O O O O O O Si O O Si O O O O O O O Si O Si Si O O Si O Si O O O O Si O O O O Si O O O Si O O Si O O Si O O Si Si Si O O O O Hf O O Hf Hf O O O O O Hf O O O O O Hf O O O Hf O O O O O O Hf O O Hf Hf Hf O O O O O Hf O O Hf Hf Hf O O Hf O O Hf O O O O Hf Hf O O Hf O Hf O Hf Hf O Hf Hf O O C O C O O C O O O C O", "tags": "111110100100100011010101010011010011110010011010100100100001111001011011112111211211121112121122212211112122121221111112222221212122112222122222111111111111", "positions_angstrom": [[8.886, 5.323, 14.914], [6.373, 7.434, 14.084], [2.563, 8.529, 11.603], [8.86, 0.435, 17.601], [4.515, 1.23, 12.118], [1.683, 9.349, 6.177], [9.185, 6.823, 9.849], [3.358, 4.165, 8.773], [4.925, 0.256, 5.935], [8.64, 8.285, 10.208], [9.61, 0.079, 6.361], [5.833, 0.377, 8.401], [3.085, 1.764, 11.653], [0.012, 7.313, 9.053], [5.95, 8.423, 5.605], [5.747, 9.278, 8.671], [8.188, 1.811, 10.317], [2.762, 3.276, 12.16], [7.364, 8.308, 6.449], [5.658, 0.284, 11.444], [2.105, 6.207, 8.02], [0.427, 4.314, 12.518], [8.967, 1.576, 6.183], [8.826, 3.104, 11.162], [4.511, 8.769, 7.726], [5.562, 9.509, 10.312], [7.072, 8.589, 8.033], [4.584, 9.181, 6.132], [7.882, 8.747, 12.426], [3.29, 4.047, 15.486], [1.116, 0.447, 8.482], [7.317, 5.389, 15.66], [8.209, 4.13, 6.873], [3.106, 8.949, 5.454], [8.848, 6.994, 14.876], [2.761, 5.952, 12.448], [6.694, 1.43, 10.891], [5.811, 9.895, 12.806], [8.014, 2.541, 7.105], [8.266, 6.064, 8.774], [7.27, 7.093, 15.39], [0.682, 6.831, 7.649], [0.907, 7.991, 6.57], [0.007, 9.257, 11.96], [6.298, 8.349, 12.778], [1.533, 2.036, 8.467], [8.976, 9.356, 11.365], [8.243, 2.182, 8.677], [1.564, 4.952, 10.374], [2.145, 10.183, 7.489], [6.48, 2.259, 6.698], [1.474, 9.738, 11.407], [10.131, 0.107, 7.919], [10.202, 5.732, 6.993], [8.59, 4.683, 13.41], [7.892, 6.78, 6.28], [8.597, 5.654, 7.224], [3.987, 2.076, 7.507], [8.492, 9.428, 6.042], [9.312, 5.8, 11.1], [1.891, 4.646, 11.941], [3.636, 6.558, 10.098], [8.923, 0.389, 10.746], [5.31, 1.259, 7.139], [0.48, 10.253, 5.483], [3.396, 1.827, 10.072], [3.064, 2.584, 8.705], [1.283, 10.17, 9.871], [5.039, 7.528, 12.05], [2.675, 5.5, 9.34], [3.519, 7.184, 11.605], [9.375, 4.435, 12.006], [1.819, 0.527, 17.612], [3.607, 2.908, 19.348], [1.841, 9.528, 21.435], [0.191, 8.222, 19.443], [7.283, 9.613, 17.83], [5.284, 5.67, 17.611], [8.839, 9.528, 21.434], [3.436, 9.818, 17.912], [1.875, 7.037, 19.046], [3.591, 9.202, 23.248], [9.009, 8.471, 17.668], [1.889, 5.71, 17.587], [0.093, 0.449, 19.576], [1.837, 1.556, 21.234], [0.03, 4.45, 17.74], [0.142, 5.698, 19.514], [3.587, 5.645, 19.581], [5.34, 4.277, 21.434], [7.029, 2.934, 19.35], [8.841, 4.28, 21.437], [5.394, 6.895, 19.176], [6.993, 8.172, 19.213], [3.59, 1.509, 23.188], [0.089, 6.761, 23.198], [3.592, 10.641, 21.717], [8.796, 5.716, 17.769], [7.09, 6.76, 23.193], [1.841, 4.28, 21.432], [1.824, 8.522, 17.54], [7.095, 0.405, 19.528], [3.545, 0.39, 19.561], [5.373, 1.749, 19.061], [0.093, 3.95, 23.247], [6.47, 1.066, 15.144], [5.34, 8.056, 22.824], [0.089, 10.643, 21.718], [7.07, 4.396, 17.861], [7.089, 3.95, 23.249], [0.022, 2.983, 19.275], [0.089, 9.204, 23.247], [8.838, 1.556, 21.237], [1.824, 3.252, 17.566], [3.579, 4.357, 17.918], [4.166, 0.773, 15.166], [5.336, 10.564, 17.628], [8.799, 1.851, 19.067], [8.918, 7.08, 19.157], [8.839, 8.056, 22.824], [8.841, 6.808, 21.24], [3.592, 6.76, 23.196], [5.34, 2.805, 22.823], [5.338, 1.555, 21.237], [0.09, 1.51, 23.19], [1.764, 1.906, 19.113], [7.088, 9.201, 23.248], [3.828, 8.168, 18.978], [5.338, 6.803, 21.24], [5.323, 3.117, 17.506], [8.84, 2.805, 22.823], [1.839, 8.057, 22.827], [10.119, 4.692, 15.683], [7.048, 5.605, 19.586], [0.09, 5.395, 21.724], [5.341, 9.527, 21.432], [3.591, 5.394, 21.722], [7.091, 1.509, 23.194], [0.123, 9.662, 17.991], [7.091, 5.392, 21.722], [1.839, 6.808, 21.243], [1.84, 2.805, 22.82], [7.091, 10.643, 21.72], [3.59, 3.951, 23.247], [5.91, 4.493, 11.618], [0.651, 8.66, 14.982], [1.737, 2.467, 14.786], [5.763, 4.057, 12.687], [0.051, 9.496, 15.544], [1.273, 7.872, 14.415], [2.488, 3.247, 15.172], [1.983, 0.64, 12.093], [5.608, 3.621, 13.75], [8.729, 3.224, 17.524], [5.322, 0.925, 15.153], [6.72, 8.126, 16.476]]}, "run_times": ["melt and quench of 2 cells with the learned potential PET-MAD, 64 runs (156 atoms): 2,138 to 4,787 s each on 4 vCPUs (AMD EPYC, Intel Xeon).", "r²SCAN relaxation, 121 runs (156 atoms): 128 to 679 s each on 16 vCPUs (AMD EPYC, Intel Xeon).", "HSE06 single point, 3 runs (156 atoms): 426 to 552 s each on 16 vCPUs (AMD EPYC)."]}